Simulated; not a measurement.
{"formula": "Cd4ZnS5", "space_group": "R3m", "property": "point defect", "of": {"defect": "Cd vacancy", "site": ["Cd", "3a", 0, 0, 0.1963]}, "method": {"name": "r²SCAN supercell at one k-point, searched from several starting structures in PBEsol, corrected for its size, and set against HSE06's band edges", "program": "VASP 6.6.1, with our DFT code for the band edges and the permittivity, and pydefect 0.10.1 for the correction", "known_error": "This sort of defect wasn't checked systematically, but donors' levels deeper than 0.1 eV were 0.4 eV from measured ones on average, and anion vacancies' 0.6 eV, and localised holes were up to 0.8 eV too deep; formation energies were 0.5 eV off for Schottky and Frenkel pairs, nearly all in halides, and a like calculation of neutral oxygen vacancies was 0.8 eV off."}, "notes": ["The remaining notes are on the crystal's structure and ground state.", "The gap in r²SCAN is typically 20 to 30% too narrow, by our tests."], "caution": "Some of these results are doubtful; see the notes after them.", "structure": {"cell": {"a": 4.078, "c": 50.371}, "sites": [["Cd", "3a", 0, 0, 0], ["Cd", "3a", 0, 0, 0.1963], ["Cd", "3a", 0, 0, 0.4019], ["Cd", "3a", 0, 0, 0.5981], ["Zn", "3a", 0, 0, 0.7988], ["S", "3a", 0, 0, 0.0503], ["S", "3a", 0, 0, 0.2465], ["S", "3a", 0, 0, 0.4524], ["S", "3a", 0, 0, 0.6484], ["S", "3a", 0, 0, 0.8449]], "relaxed_in": "r²SCAN", "starting_structure": "a calculated one from the Alexandria database"}, "values": {"host_band_gap_eV": 2.2, "stable_charges": [4, 2, -1, -2], "further_charges_may_be_stable": true, "transition_levels": [{"charges": "+4/+2", "above_valence_band_eV": 0.09, "below_conduction_band_eV": 2.11}, {"charges": "+2/-1", "above_valence_band_eV": null, "below_conduction_band_eV": null}, {"charges": "-1/-2", "above_valence_band_eV": 1.21, "below_conduction_band_eV": 0.99, "kind": "hole localised at the defect"}], "formation_energy_with_fermi_level_at_valence_band_top_eV": {"+4": 1.1, "+3": 1.35, "+2": 1.29, "+1": 2.09, "0": 2.52, "-1": 3.11, "-2": 4.32}, "formation_energy_with_fermi_level_in_mid_gap_eV": 2.01, "growth_for_these_energies": {"favours_the_defect": "most", "chemical_potentials_from_elements_at_0_K_eV": {"Cd": -1.62}, "in_equilibrium_with": ["the phases into which the crystal would decompose, in its place", "elemental S", "solid CdS from the Materials Project"]}, "opposite_growth": {"chemical_potentials_from_elements_at_0_K_eV": {"Cd": 0.0}, "in_equilibrium_with": ["the phases into which the crystal would decompose, in its place", "elemental Cd"], "adds_to_formation_energy_eV": 1.62}, "unpaired_electrons": {"+4": 0, "+2": 0, "-1": 1, "-2": 0}, "capture_of_a_carrier": {"charge_before": -1, "captures": "electron", "zero_phonon_line_eV": 0.99, "relaxation_energy_eV": 0.43, "mean_phonon_energy_meV": 21, "huang_rhys_factor": 20.6, "classical_barrier_to_nonradiative_capture_eV": 0.19, "emission_peak_if_radiative_eV": 0.57, "emission_width_at_300_K_eV": 0.36}}, "ground_state": {"method": "r²SCAN", "program": "our DFT code", "energy_above_hull_meV_per_atom": 24, "magnetic_order": "none"}, "notes_on_the_results": {"notes": ["Charges from +4 to −2 were calculated, in a supercell of 70 atoms whose images lie 10.8 Å apart. There, at one mean-value k-point, away from Γ, VASP relaxed 37 defect structures with PBEsol, and then, with r²SCAN, the best at each charge that the defect held. A relaxation stops, often at its first step in the second functional, once it is predicted to gain under 4 meV more in the first or 8 meV in the second, and that gain is counted. One that runs out of steps may have up to 50 meV left. The size correction (after Kumagai and Oba) uses a static permittivity of 8.9 to 9.4 by axis. Of three sites it is on the one that is lowest at a charge of −2, by 0.02 and 0.06 eV in PBEsol. Its other charges were started only there, and on another site its levels may differ. Of the four sites that Cd has, only three were calculated.", "Aligned by the mean electrostatic potential, HSE06's valence-band top lies 0.39 eV below r²SCAN's, and its conduction-band bottom 0.20 eV above r²SCAN's, whose gap is 1.61 eV with the supercell's settings. Unless it is said below, a deep level stays put while those edges move, so its depth changes by that edge's shift.", "The level (+4/+2) takes more than one electron at once (negative U), and there the charge +3 lies 0.16 eV higher. The level (+2/−1) isn't settled, since if the localised hole comes out too deep, it comes out too near the valence band. The crossing (+2/−2) doesn't depend on that, and lies 0.76 eV above the valence-band top. At the level (−1/−2) the hole is localised on a single S (one with 2 Cd and 1 Zn neighbours). Its energy is taken from the orbital that it empties, in the distorted cell with that orbital filled, since r²SCAN would spread it out, and moves with the valence-band top from r²SCAN to HSE06.", "At a charge of −2, its 4 nearest S (at first 2.53 Å away) move about 0.2 Å inwards. At a charge of +2, one S atom nearby moves 2.4 Å, into the empty site, and then has 2 S at 2.08 to 2.11 Å. At a charge of +4, one S atom nearby moves 2.3 Å, into the empty site, and then has 2 S at 1.98 to 2.11 Å, while one other S atom moves 2.1 Å towards the site, and 4 atoms have between them formed 3 S–S bonds of 1.98 to 2.12 Å. At a charge of −1 the defect has the localised hole. 62% of its orbital is on one S. The S's bond to Zn, of 2.25 Å, lengthens by 0.08 Å, and its 2 bonds to Cd, of 2.47 Å, lengthen by 0.09 Å. The S moves 0.30 Å relative to those neighbours.", "At a charge of 0 it or the atoms near it can rearrange, but the best such structure that was found misses being stable by 0.02 eV where it comes nearest: one S atom nearby moves 1.1 Å towards the site, and then has 1 S at 2.10 Å, while one other S atom moves 0.9 Å towards the site.", "These energies put the crystal 24 meV per atom above its competing phases of other formulas, which is within the functional's error, so it is taken as level with them, which narrows the chemical potentials' range or fixes them.", "At a charge of −1 the defect can capture an electron from the conduction-band bottom, which frees 0.99 eV. The atoms then move, by 4.3 amu^½ Å in mass-weighted distance, and give 0.43 eV to phonons, so the emission peaks at 0.57 eV. Of that relaxation, 0.10 eV is the correction for the cell's size, mostly for the ions' polarisation beyond it. The motion and its forces are only those within the cell. By the forces that set off that motion, the phonons' mean energy is 21 meV, and so the Huang–Rhys factor is 21. That makes the band 0.22 eV wide at half its height in the cold, and 0.36 eV at 300 K. The two states' parabolas cross 0.19 eV up, which is the classical barrier to capture without light. Any error in HSE06's gap passes into these energies. Stiff modes rule the phonons' mean energy, so the Huang–Rhys factor is a lower bound. In our tests in GaN, this method's emission peaks were 0.15 to 0.9 eV too low.", "At a charge of 0 or above, the vacancy's holes can bond the anions around it in many ways. So further starting structures brought those anions together, or moved one towards the empty site. The most promising new structures, if any, were also relaxed in r²SCAN, and count where it finds them clearly lower. A still lower one isn't ruled out. That near the valence-band top, and at so high a charge, (+4/+2) may not lie in the gap at all, given the error of the correction for the cell's size.", "These numbers aren't settled, and are only for information. Counted from the valence-band top, the runs put the level (+2/−1) at 0.61 eV.", "With the Fermi level less than 0.04 eV below the conduction-band bottom its energy is below zero, so it would form until it had pushed the Fermi level back.", "The size correction reaches 1.7 eV, so the energy at a charge of +4 is less sure. The level (+4/+2) lies inside r²SCAN's own valence band, and would leave the gap if it moved with that edge to HSE06's. Only the nearest neighbours are listed, so longer bonds may be left out."]}, "run_times": {"this_property": ["Our DFT code, r²SCAN single point (10 atoms, 49 k-points): 5 s on 4 vCPUs (AMD EPYC 9R45).", "Our DFT code, HSE06 single point (10 atoms, 49 k-points): 45 s on 16 vCPUs (AMD EPYC).", "Our DFT code, r²SCAN single point with band energies (10 atoms, 100 k-points, bands at 4 k-points): 14 s on 4 vCPUs (Intel Xeon 6975P-C).", "Our DFT code, r²SCAN DFPT Γ-point phonons, permittivity and Born charges with their ground state (10 atoms, 100 k-points, further k-points of its own for the field's response): 55 s on 16 vCPUs (AMD EPYC).", "pydefect, finite-size charge corrections, 47 runs: 2 to 5 s each on 4 vCPUs (AMD EPYC), summing to 2.0 min.", "Its runs, timed or not, include those on the perfect crystal, and any on an element, but not those behind its hull of competing phases."]}}